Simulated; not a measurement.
{"formula": "CsRb2CaF5", "space_group": "Immm", "property": "Bader charges", "method": {"name": "r²SCAN, with Bader's analysis of the density", "program": "our DFT code", "known_error": "In our tests on over 100 crystals, our DFT code's and VASP's mean charges of an element differed by 0.01 e in the median, and by about 0.3 e at most, in perchlorates, where our DFT code's match a calculation with all the electrons."}, "notes": ["A Bader charge is not an oxidation state: in a salt it's usually smaller, and in an alloy it also counts how the atoms share the space.", "Our own script averages the atoms' charges, and gives any maximum of the density on a bond between two like atoms of a non-metal or metalloid to those atoms.", "The remaining notes are on the crystal's structure and ground state.", "The gap of a halide in r²SCAN is typically 25 to 35% too narrow, by our tests."], "structure": {"cell": {"a": 4.401, "b": 6.581, "c": 13.166}, "sites": [["Cs", "2a", 0, 0, 0], ["Rb", "4j", 0.5, 0, 0.2844], ["Ca", "2c", 0.5, 0.5, 0], ["F", "2d", 0.5, 0, 0.5], ["F", "8l", 0, 0.2341, 0.3751]], "relaxed_in": "r²SCAN", "starting_structure": "a calculated one from the Alexandria database"}, "values": {"mean_charges_e": {"Cs": 0.91, "Rb": 0.89, "Ca": 1.65, "F": -0.87}, "mean_basin_volumes_Å3": {"Cs": 36.6, "Rb": 26.1, "Ca": 11.2, "F": 17.3}}, "ground_state": {"method": "r²SCAN", "program": "our DFT code", "energy_above_hull_meV_per_atom": 16, "magnetic_order": "none"}, "notes_on_the_results": {"notes": ["The basins leave out 2% of the cell, where the density is under 0.001 electrons per bohr³."]}, "run_times": {"this_property": ["Our DFT code, r²SCAN single point with Bader charges (9 atoms, 192 k-points): 18 s on 4 vCPUs (Intel Xeon)."]}}